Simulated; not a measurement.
{"formula": "Ag2IrO5", "space_group": "C2/c", "property": "magnetic ground state among collinear orders", "method": {"name": "r²SCAN", "program": "dft", "known_error": "On oxides and halides that come out as metals without a U in our tests, it told rightly whether a magnet has a net moment or is an antiferromagnet in 25 of 44, and gave moments to 32 of 38 that have no magnetic order. Its competing phases and elements may have used any of our builds. Put on one zero, their energies agreed within 0.13 meV per atom in nine of ten, but about one magnetic run in fifty ended in another state."}, "notes": ["The values leave out spin–orbit coupling."], "caution": "Some of these results are doubtful; see the notes after them.", "values": {"magnetic_order": "none", "kind_of_order_is_decided_in_this_method": true, "net_moment_μB_per_formula_unit": 0.0}, "structure": {"cell": {"a": 10.816, "b": 5.222, "c": 7.288, "beta": 109.47}, "sites": [["Ag", "8f", 0.1473, 0.4922, 0.317], ["Ir", "4a", 0, 0, 0], ["O", "4e", 0, 0.1002, 0.25], ["O", "8f", 0.1243, 0.27, 0.04], ["O", "8f", 0.1405, 0.2345, 0.5901]], "relaxed_in": "r²SCAN", "starting_structure": "a calculated one from the Alexandria database"}, "ground_state": {"method": "r²SCAN", "program": "dft", "energy_above_hull_meV_per_atom": 69}, "notes_on_the_results": {"notes": ["No lower state came from starting with parallel or opposed spins.", "By the formula's charges, there are holes on its Ag or its anions, which r²SCAN may spread too far. So the real crystal may have moments or a gap, as most other salts with such holes do in our calculations."]}}